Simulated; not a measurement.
{"formula": "Ag2Au4Sn", "space_group": "Cmmm", "property": "orbital make-up of the electronic states", "method": {"name": "r²SCAN, with Löwdin's projections of the states", "program": "our DFT code", "known_error": "In our tests on 61 crystals, our DFT code and VASP agreed within 0.05 eV on a centre and 1 point on a share nine times in ten, but another choice of orbitals often changes a share by 10 to 60% of itself, and typically moves a centre by 0.1 eV, or by 0.3 for an early metal's d and 0.7 for a metal's p."}, "notes": ["Our DFT code projects the states on free atoms' orbitals, made orthogonal by Löwdin's method, and our own script averages over energy, so counts and shares are approximate.", "A shell's centre is the mean energy of the middle 80% of its filled states, over all its element's atoms, and its marks are the means around their 10% and 90% points. Its count includes its share of the bonds, so a formally empty shell has one too.", "Energies are from the Fermi level, and states are counted down to −12 eV, or −17 for Sn 5s and Sn 5p. A shell may have gaps between its marks, so its centre is a mean and needn't be a level. Weight in a distant band can pull a mark far out, and the centre too.", "Densities of states are of both spins, and are converged to about 5%, except beside narrow peaks and in dips. Those at the Fermi level are averaged over about 0.1 eV, so beside a steep edge they take in its tail.", "These states are calculated without spin–orbit coupling, which would split Au 5d and Sn 5p."], "caution": "Some of these results are doubtful; see the notes after them.", "values": {"filled_shells": {"Ag 4d": {"electrons_per_atom": 9.9, "centre_eV": -4.63, "lower_mark_eV": -6.2, "upper_mark_eV": -3.0}, "Au 5d": {"electrons_per_atom": 9.7, "centre_eV": -4.36, "lower_mark_eV": -6.1, "upper_mark_eV": -2.9}, "Sn 5s": {"electrons_per_atom": 1.7, "centre_eV": -7.36, "lower_mark_eV": -9.7, "upper_mark_eV": -1.3}, "Sn 5p": {"electrons_per_atom": 2.8, "centre_eV": -3.91, "lower_mark_eV": -6.8, "upper_mark_eV": -0.5}}, "states_at_the_fermi_level_per_eV_per_atom": 0.37, "mean_states_per_eV_per_atom_in_ranges_from_the_fermi_level": {"−1.5 to 0 eV": 0.31, "−0.3 to 0 eV": 0.35, "0 to 0.3 eV": 0.3, "0 to 1.5 eV": 0.31}, "shares_at_the_fermi_level_percent": {"Sn 5p": 22, "Au 5d": 19, "Sn 5s": 5, "Ag 4d": 4, "the rest": 49}, "states_at_the_fermi_level_per_eV_per_atom_of_its_element": {"Ag 4d": 0.054, "Au 5d": 0.12, "Sn 5s": 0.14, "Sn 5p": 0.57}}, "structure": {"cell": {"a": 5.677, "b": 9.894, "c": 4.981}, "sites": [["Ag", "4i", 0, 0.2466, 0], ["Au", "4f", 0.25, 0.25, 0.5], ["Au", "4g", 0.2446, 0, 0], ["Sn", "2c", 0.5, 0, 0.5]], "relaxed_in": "r²SCAN", "starting_structure": "a calculated one from the Alexandria database"}, "ground_state": {"method": "r²SCAN", "program": "our DFT code", "energy_above_hull_meV_per_atom": 112, "magnetic_order": "none"}, "notes_on_the_results": {"notes": ["Within 1.5 eV of the Fermi level the density of states, per eV and atom and averaged over about 0.1 eV, is highest (0.37) at the Fermi level. Within 1.5 eV of the Fermi level it is lowest (0.27) at +0.30 eV.", "The rest of the states lies in shells that aren't named, such as most elements' outer s, or in no orbital, as between the atoms. At the Fermi level it is so large that the named shells are a poor description. Most metals' empty p shells aren't projected on, so their neighbours' counts and shares take in part of that weight."]}, "run_times": {"this_property": ["Our DFT code, r²SCAN single point with density of states (7 atoms, 7×7×7 k-mesh, 13×13×13 k-mesh for the density of states): 25 s on 16 vCPUs (Intel Xeon)."]}}